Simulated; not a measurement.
{"formula": "YCu2ScO4", "space_group": "P-3m1", "property": "Seebeck coefficient against doping and temperature", "of": {"carriers": "holes"}, "method": {"name": "Boltzmann equation at a constant relaxation time, on HSE06's bands with spin–orbit coupling, as our own script fitted them to its levels and r²SCAN's", "program": "The DFT code and BoltzTraP2 26.3.1", "known_error": "In our only tests with gaps over 1 eV in r²SCAN, on three oxides and TiCoSb, whose gaps reach 2.2 eV, it fell short of all 14 measured coefficients, typically by a third. Our checks add no k-points between the lines that a note describes, so a value can occasionally be off by several times what they show, above all where many bands cross near an edge, as in a supercell."}, "notes": ["Each mass is that of one parabolic band with as many holes and the same conductivity or Seebeck coefficient.", "The values without an axis are for grains of all orientations side by side.", "While one sign of carrier conducts, the coefficient depends on how the relaxation time changes with energy, and not on its length. The second set of values has scattering in proportion to the density of states, which in doped crystals missed measurements by more, nearly always falling short, and sometimes had the wrong sign.", "Doping only moves the Fermi level in the static crystal's bands, which is crude at 10²¹ per cm³. Phonon drag and polarons are left out, and whether the crystal can be so doped or so heated isn't calculated.", "The remaining notes are on the crystal's structure and ground state.", "r²SCAN binds monovalent Cu in oxides too weakly against divalent Cu and the metal, by about 0.1 eV for each Cu atom in our test against measurement. So it makes Cu₂O unstable against CuO and Cu, though the real one is stable.", "r²SCAN puts Cu's and Ag's filled d levels too high, so such a compound's gap is typically 0.8 to 1.5 eV too narrow, and can close."], "caution": "Some of these results are doubtful; see the notes after them.", "values": {"net_doping_per_cm3": [1e+18, 1e+19, 1e+20, 1e+21], "seebeck_coefficient_microvolt_per_K": {"300 K": [776, 577, 379, 185], "600 K": [841, 642, 444, 246], "900 K": [873, 674, 476, 277]}, "seebeck_coefficient_with_scattering_by_density_of_states_microvolt_per_K": {"300 K": [762, 563, 365, 172], "600 K": [850, 652, 454, 260], "900 K": [915, 716, 518, 323]}, "seebeck_coefficient_by_axis_microvolt_per_K": {"a": {"300 K": [775, 576, 378, 183], "600 K": [840, 641, 443, 245], "900 K": [872, 674, 476, 277]}, "c": {"300 K": [814, 615, 418, 223], "600 K": [864, 666, 467, 265], "900 K": [881, 683, 484, 282]}}, "conductivity_over_relaxation_time_1e18_per_ohm_m_s": {"300 K": [0.0096, 0.096, 0.97, 9.9], "600 K": [0.01, 0.1, 1.0, 10], "900 K": [0.011, 0.11, 1.1, 11]}, "conductivity_over_relaxation_time_by_axis_1e18_per_ohm_m_s": {"a": {"300 K": [0.014, 0.14, 1.4, 14], "600 K": [0.015, 0.15, 1.5, 15], "900 K": [0.015, 0.15, 1.5, 16]}, "c": {"300 K": [0.00091, 0.0091, 0.092, 1.0], "600 K": [0.0013, 0.013, 0.13, 1.4], "900 K": [0.0014, 0.014, 0.14, 1.5]}}, "fermi_level_below_the_valence_band_top_eV": {"300 K": [-0.17, -0.11, -0.05, 0.02], "600 K": [-0.39, -0.27, -0.15, -0.02], "900 K": [-0.62, -0.44, -0.26, -0.07]}, "conductivity_mass_in_electron_masses": {"300 K": [2.9, 2.9, 2.9, 2.8], "600 K": [2.7, 2.7, 2.7, 2.7], "900 K": [2.6, 2.6, 2.6, 2.6]}, "seebeck_mass_in_electron_masses": {"300 K": [8.9, 8.9, 8.8, 8.4], "600 K": [7.3, 7.3, 7.3, 7.1], "900 K": [6.3, 6.3, 6.3, 6.1]}, "highest_power_factor_over_relaxation_time_1e10_W_per_m_K2_s": {"300 K": 34, "600 K": 63, "900 K": 83}, "doping_at_that_power_factor_per_cm3": {"300 K": 1e+21, "600 K": 1e+21, "900 K": 1e+21}, "seebeck_coefficient_at_that_power_factor_microvolt_per_K": {"300 K": 185, "600 K": 246, "900 K": 277}, "gap_of_these_bands_eV": 3.72}, "structure": {"cell": {"a": 3.381, "c": 11.348}, "sites": [["Y", "1a", 0, 0, 0], ["Cu", "2d", "1/3", "2/3", 0.2569], ["Sc", "1b", 0, 0, 0.5], ["O", "2d", "1/3", "2/3", 0.0969], ["O", "2d", "1/3", "2/3", 0.4165]], "relaxed_in": "r²SCAN", "starting_structure": "a calculated one from the Open Quantum Materials Database"}, "ground_state": {"method": "r²SCAN", "program": "dft", "energy_above_hull_meV_per_atom": 59, "magnetic_order": "none"}, "notes_on_the_results": {"notes": ["The bands are r²SCAN's, corrected by a fit to HSE06's own levels at 73 k-points. Near the edges the fit misses a point that is left out of it by about 7 meV, on average.", "The bands have a gap of 3.72 eV, against a gap of 2.65 eV in r²SCAN with spin–orbit coupling.", "Within 0.3 eV of their top, the valence bands have maxima at H (2 valleys, shared by 2 bands). Valleys with a barrier of under 15 meV between them count as one. Where two bands cross, the interpolation can make the crossing look like a valley.", "The sums count the calculated bands' states within 1.2 eV of the band edges, with BoltzTraP2's limit on the Fermi function's argument (fd._FD_XMAX) set to 60. For the second set, our script finds the mean squared velocity at each energy in bins of 0.005 meV, on up to eight randomly shifted k-meshes.", "BoltzTraP2 interpolated the bands from 807 k-points that symmetry leaves distinct, and misses further points near the edges by about 1 meV. The crystal's lattice planes lie up to 11.3 Å apart, so each k-point near a band edge was put on a line of 16 across the zone, at right angles to those planes. As a check, the sums were repeated with lines of half as many, and with a Fourier series that is smoother from one line to the next, each time with other random shifts. That changes the given tables of Seebeck coefficients and conductivities by 1% or less, with a coefficient's size taken as at least 86 μV/K and at most 500.", "The highest power factor is sought among the dopings of 10¹⁷ to 10²¹ per cm³ that give the coefficient the carriers' own sign, and leave the Fermi level within 0.5 eV of the gap. At 300, 600 and 900 K it is still rising at one of those limits."]}, "run_times": {"this_property": ["r²SCAN+SOC single point with band energies, 3 runs (8 atoms, 98 k-points): from 8 s (bands at 42 k-points) to 14 s (bands at 115 k-points) on 16 vCPUs (AMD EPYC), summing to 33 s.", "r²SCAN+SOC single point with band energies, 2 runs (8 atoms, 98 k-points): 6 s (bands at 7 k-points) and 11 s (bands at 5 k-points) on 4 vCPUs (AMD EPYC).", "Gaussian-process model of a hybrid's correction to the bands, 4 runs: 1 to 2 s each on 4 vCPUs (Intel Xeon), summing to 6 s.", "HSE06+SOC single point with band energies, 3 runs (8 atoms, 36 k-points, light settings): from 61 s (bands at 20 k-points) to 71 s (bands at 26 k-points) on 16 vCPUs, summing to 3.4 min.", "r²SCAN+SOC single point with band energies, 4 runs (8 atoms, 98 k-points): from 43 s to 60 s (both of those: bands at 159 k-points) on 16 vCPUs (Intel Xeon), summing to 3.4 min.", "BoltzTraP2, band interpolation and Boltzmann transport, 3 runs (8 atoms, 8 bands): from 22 s (411 irreducible k-points) to 32 s (807 irreducible k-points) on 4 vCPUs (AMD EPYC), summing to 79 s.", "BoltzTraP2, band interpolation and search for valleys (8 atoms, 8 bands, 176 irreducible k-points): 4 s on 4 vCPUs (AMD EPYC).", "Together these used 2.1 vCPU-hours."]}}